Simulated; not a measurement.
{"formula": "BaCrF6", "space_group": "C2/m", "property": "electronic permittivity and Born charges", "method": {"name": "HSE06 perturbation theory, with the ions held, on the structure from r²SCAN+U (U = 1 eV on Cr), in its magnetic order", "program": "dft", "known_error": "In our tests of HSE06 on 15 magnetic insulators, beside four in which it gave no value or didn't finish, the electronic permittivity was typically 6% from the measured one, and no crystal's mean error was much over 10%, except in two compounds of Eu, whose values were 20 and 51% too high."}, "notes": ["The indices and the reflectance, at normal incidence, hold well below the gap and above the vibrations, and the polarisability is by Clausius and Mossotti's relation. A single permittivity is a mean over directions, and the single index and the reflectance follow from the mean electronic permittivity. The principal indices are listed lowest first, and the birefringence is their spread.", "Tensors have x along a and y in the plane of a and b, and a Born tensor is that of the atom at its site's listed position, with a row for each direction of the field. An element's sites are numbered in the structure's order.", "The remaining notes are on the crystal's structure and ground state.", "In our tests on five chlorides and bromides, the gap in r²SCAN with a U was up to 1.5 eV too narrow. We have tested no fluoride, whose gap may be several eV too narrow.", "r²SCAN+U can choose the wrong magnetic order, or give one to a crystal that really has none.", "With a U, an order of the d orbitals can distort a crystal far more than it really does."], "caution": "Some of these results are doubtful; see the notes after them.", "values": {"electronic_permittivity": 2.54, "refractive_index": 1.59, "principal_refractive_indices": [1.571, 1.585, 1.625], "birefringence": 0.054, "reflectance_below_the_gap": 0.052, "electronic_polarisability_Å3_per_formula_unit": 9.01, "electronic_permittivity_tensor": [[2.53, 0, 0.08], [0, 2.51, 0], [0.08, 0, 2.58]], "born_charges_e": [{"site": "Ba", "mean": 2.86, "tensor": [[2.87, 0, 0.04], [0, 2.79, 0], [0.05, 0, 2.92]]}, {"site": "Cr", "mean": 4.12, "tensor": [[3.99, 0, 0.37], [0, 4.06, 0], [0.37, 0, 4.31]]}, {"site": "F1", "mean": -1.17, "tensor": [[-1.97, 0, 0.26], [0, -0.58, 0], [0.25, 0, -0.95]]}, {"site": "F2", "mean": -1.16, "tensor": [[-0.73, 0.09, -0.23], [0.1, -1.42, 0.68], [-0.23, 0.7, -1.33]]}]}, "structure": {"cell": {"a": 6.433, "b": 7.43, "c": 4.774, "beta": 102.79}, "sites": [["Ba", "2a", 0, 0, 0], ["Cr", "2d", 0, 0.5, 0.5], ["F", "4i", 0.2289, 0, 0.577], ["F", "8j", 0.0949, 0.3299, 0.7697]], "relaxed_in": "r²SCAN+U (U = 1 eV on Cr)", "starting_structure": "a measured one from the Crystallography Open Database"}, "ground_state": {"method": "r²SCAN+U", "program": "dft", "energy_above_hull_meV_per_atom": 0, "magnetic_order": "ferromagnetic", "kind_of_order_is_decided_in_this_method": false}, "notes_on_the_results": {"notes": ["Where the gap without exact exchange is narrow or closed, as it is here, HSE06's electronic permittivity can be far off.", "The structure's stability wasn't tested in HSE06. In r²SCAN+U a vibration at Γ is imaginary, at 32i cm⁻¹.", "The remaining notes are on the crystal's structure and ground state.", "The crystal's relaxation began in space group R-3m with 8 atoms in the primitive cell, and didn't keep that symmetry.", "Learned potentials relaxed some other structures of this formula and put them higher, and DFT didn't calculate them, so one may still be lower.", "The magnetic order is undecided, since the lowest states are too close to rank with confidence.", "The gap depends on the order: in r²SCAN+U and on the same k-points, another state, with opposed spins and no net moment, has a gap that is 0.10 eV wider."]}, "run_times": {"this_property": ["HSE06 single point (8 atoms, 75 k-points, spin-polarised): 1.8 min on 16 vCPUs (AMD EPYC).", "HSE06 DFPT permittivity and Born charges with their ground state (8 atoms, 75 k-points, spin-polarised): 6.2 min on 16 vCPUs (AMD EPYC).", "Together these used 2.1 vCPU-hours."]}}